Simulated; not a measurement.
{"formula": "MnTaS4", "space_group": "Pmn2_1", "property": "band gap", "method": {"name": "HSE06, without phonons or spin–orbit coupling", "program": "dft", "known_error": "In our tests HSE06 left no gap in two magnets that are measured to have one of about 1 eV or more."}, "notes": ["The calculation keeps the crystal's symmetry, so it could miss a gap that needs orbitals or charges to order, or atoms to pair.", "The remaining notes are on the crystal's structure and ground state.", "Without a U, r²SCAN+rVV10 can turn an insulating sulfide or selenide with moments into a metal, as r²SCAN did GaV₄S₈ in our tests, though most such metals had no gap in HSE06 either.", "r²SCAN+rVV10 can give a metal moments that are too large, or that the real one lacks, and can choose the wrong order."], "caution": "The crystal's structure or ground state is in some doubt; see the notes after the results.", "structure": {"cell": {"a": 3.366, "b": 11.644, "c": 11.723}, "sites": [["Mn", "2a", 0, 0.0382, 0], ["Mn", "2a", 0, 0.2115, 0.4984], ["Ta", "2a", 0, 0.5316, 0.9969], ["Ta", "2a", 0, 0.7072, 0.5012], ["S", "2a", 0, 0.0448, 0.3891], ["S", "2a", 0, 0.1998, 0.8784], ["S", "2a", 0, 0.3715, 0.1331], ["S", "2a", 0, 0.374, 0.6192], ["S", "2a", 0, 0.5464, 0.3655], ["S", "2a", 0, 0.7097, 0.8818], ["S", "2a", 0, 0.8714, 0.1095], ["S", "2a", 0, 0.884, 0.6175]], "relaxed_in": "r²SCAN+rVV10", "starting_structure": "a guess, made by putting other elements into another crystal's structure, and relaxing or resizing it with learned potentials"}, "values": {"band_gap_eV": 0.0}, "ground_state": {"method": "r²SCAN+rVV10", "program": "dft", "energy_above_hull_meV_per_atom": 32, "band_gap_eV": 0.0, "band_gap_with_spin_orbit_eV": 0.0, "magnetic_order": "ferromagnetic", "kind_of_order_is_decided_in_this_method": false}, "notes_on_the_results": {"notes": ["Neither spin has a gap at the Fermi level in HSE06.", "The remaining notes are on the crystal's structure and ground state.", "The magnetic order is undecided, since the lowest states are too close to rank with confidence."]}, "run_times": {"this_property": ["HSE06 single point with band energies, 2 runs (24 atoms, 32 k-points, bands at 5 k-points, spin-polarised): 9.5 to 12 min each on 32 vCPUs (AMD EPYC).", "PBEsol+U single point, 7 runs (24 atoms, 6 k-points, spin-polarised): 24 to 43 s each on 4 vCPUs (AMD EPYC), summing to 3.5 min.", "PBEsol+U search for the lowest filling of the orbitals (24 atoms, 6 k-points, spin-polarised, light settings): 14 min on 4 vCPUs (AMD EPYC).", "Together these used 13 vCPU-hours."]}}